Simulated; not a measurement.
{"formula": "Zn6Ga2Al", "space_group": "P-1", "property": "Bader charges", "method": {"name": "r²SCAN, with Bader's analysis of the density", "program": "our DFT code", "known_error": "In our tests on over 100 crystals, our DFT code's and VASP's mean charges of an element differed by 0.01 e in the median, and by about 0.3 e at most, in perchlorates, where our DFT code's match a calculation with all the electrons."}, "notes": ["A Bader charge is not an oxidation state: in a salt it's usually smaller, and in an alloy it also counts how the atoms share the space.", "Our own script averages the atoms' charges, and gives any maximum of the density on a bond between two like atoms of a non-metal or metalloid to those atoms.", "Electrons between the atoms, as in an electride, count as an atom's unless the density has a maximum there.", "The remaining notes are on the crystal's structure and ground state.", "The crystal's structure is within 0.1 Å of space group C2/m."], "values": {"mean_charges_e": {"Zn": -0.03, "Ga": -0.29, "Al": 0.73}, "mean_basin_volumes_Å3": {"Zn": 14.8, "Ga": 17.7, "Al": 13.1}}, "structure": {"cell": {"a": 2.85, "b": 6.379, "c": 7.684, "alpha": 89.23, "beta": 100.41, "gamma": 90.3}, "sites": [["Zn", "2i", 0.1188, 0.3225, 0.2377], ["Zn", "2i", 0.2243, 0.6659, 0.4504], ["Zn", "2i", 0.3326, 0.0065, 0.6628], ["Ga", "2i", 0.4436, 0.3419, 0.8823], ["Al", "1a", 0, 0, 0]], "relaxed_in": "r²SCAN", "starting_structure": "a calculated one from the Alexandria database"}, "ground_state": {"method": "r²SCAN", "program": "our DFT code", "energy_above_hull_meV_per_atom": 55, "magnetic_order": "none"}, "run_times": {"this_property": ["Our DFT code, r²SCAN single point with Bader charges (9 atoms, 648 k-points): 17 s on 16 vCPUs (AMD EPYC)."]}}